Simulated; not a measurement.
{"formula": "K3BAs2", "space_group": "C2/c", "property": "point defect", "of": {"defect": "Be on B's site"}, "method": {"name": "r²SCAN+rVV10 supercell at one k-point, searched from several starting structures in PBEsol, corrected for its size, and set against HSE06's band edges", "program": "VASP 6.6.1, with our DFT code for the band edges and the permittivity, and pydefect 0.10.1 for the correction", "known_error": "Twenty-four acceptors' levels were 0.26 eV from measured ones on average, and mostly too deep, and localised holes were up to 0.8 eV too deep; formation energies were 0.5 eV off for Schottky and Frenkel pairs, nearly all in halides, and a like calculation of neutral oxygen vacancies was 0.8 eV off."}, "notes": ["Charges from +1 to −1 were calculated, in a supercell of 48 atoms whose images lie 10.5 Å apart. There, at one mean-value k-point, away from Γ, VASP relaxed eight defect structures with PBEsol, and then, with r²SCAN+rVV10, the best at each charge that the defect held. A relaxation stops, often at its first step in the second functional, once it is predicted to gain under 4 meV more in the first or 8 meV in the second, and that gain is counted. One that runs out of steps may have up to 50 meV left. The size correction (after Kumagai and Oba) uses a static permittivity of 6.6 to 11.4 by axis.", "Only the nearest neighbours are listed, so longer bonds may be left out.", "The remaining notes are on the crystal's structure and ground state.", "The gap in r²SCAN+rVV10 is typically 20 to 30% too narrow, by our tests."], "caution": "Some of these results are doubtful; see the notes after them.", "values": {"host_band_gap_eV": 2.1, "stable_charges": [0, -1], "further_charges_may_be_stable": true, "transition_levels": [{"charges": "0/-1", "above_valence_band_eV": 0.94, "below_conduction_band_eV": 1.16, "kind": "hole localised at the defect"}], "formation_energy_with_fermi_level_at_valence_band_top_eV": {"0": 0.83, "-1": 1.77}, "formation_energy_with_fermi_level_in_mid_gap_eV": 0.71, "growth_for_these_energies": {"favours_the_defect": "most", "chemical_potentials_from_elements_at_0_K_eV": {"Be": -0.56, "B": -0.12}, "in_equilibrium_with": ["solid B₆As from the Materials Project", "solid K₅As₄ from the Materials Project", "solid K₄BeAs₂ from the Materials Project"]}, "unpaired_electrons": {"0": 1, "-1": 0}, "capture_of_a_carrier": {"charge_before": 0, "captures": "electron", "zero_phonon_line_eV": 1.16, "relaxation_energy_eV": 0.28, "mean_phonon_energy_meV": 20, "huang_rhys_factor": 13.9, "classical_barrier_to_nonradiative_capture_eV": 0.69, "emission_peak_if_radiative_eV": 0.88, "emission_width_at_300_K_eV": 0.29}}, "structure": {"cell": {"a": 9.483, "b": 8.987, "c": 9.194, "beta": 111.88}, "sites": [["K", "4e", 0, 0.1475, 0.25], ["K", "8f", 0.2025, 0.4467, 0.982], ["B", "4e", 0, 0.7838, 0.25], ["As", "8f", 0.1324, 0.2214, 0.6424]], "relaxed_in": "r²SCAN+rVV10", "starting_structure": "a calculated one from the Materials Project"}, "ground_state": {"method": "r²SCAN+rVV10", "program": "our DFT code", "energy_above_hull_meV_per_atom": 0, "magnetic_order": "none"}, "notes_on_the_results": {"notes": ["Aligned by the mean electrostatic potential, HSE06's valence-band top lies 0.16 eV below r²SCAN+rVV10's, and its conduction-band bottom 0.14 eV above r²SCAN+rVV10's, whose gap is 1.81 eV with the supercell's settings. Unless it is said below, a deep level stays put while those edges move, so its depth changes by that edge's shift.", "At the level (0/−1) the hole is localised on and around one As (one with 1 Be and 8 K neighbours). Its energy is taken from the orbital that it empties, in the distorted cell with that orbital filled, since r²SCAN would spread it out, and moves with the valence-band top from r²SCAN to HSE06. It isn't known whether the defect can turn positive, since no starting structure put a second hole into the first one's distortion.", "At a charge of −1, it has 2 As at 2.02 Å, where B had 2 As at 1.87 Å. At a charge of 0 the defect has the localised hole. 36% of its orbital is on one As, with 29% on another As nearby. The first As's bond to Be, of 2.02 Å, hardly changes, and its 8 bonds to K, of 3.22 to 3.92 Å, lengthen by between 0.04 and 0.08 Å.", "At a charge of 0 the defect can capture an electron from the conduction-band bottom, which frees 1.16 eV. The atoms then move, by 1.9 amu^½ Å in mass-weighted distance, and give 0.28 eV to phonons, so the emission peaks at 0.88 eV. Of that relaxation, 0.19 eV is the correction for the cell's size, mostly for the ions' polarisation beyond it. The motion and its forces are only those within the cell. By the forces that set off that motion, the phonons' mean energy is 20 meV, and so the Huang–Rhys factor is 14. That makes the band 0.18 eV wide at half its height in the cold, and 0.29 eV at 300 K. The two states' parabolas cross 0.69 eV up, which is the classical barrier to capture without light. Any error in HSE06's gap passes into these energies. Stiff modes rule the phonons' mean energy, so the Huang–Rhys factor is a lower bound. In our tests in GaN, this method's emission peaks were 0.15 to 0.9 eV too low.", "With the Fermi level less than 0.34 eV below the conduction-band bottom its energy is below zero, so it would form until it had pushed the Fermi level back."]}, "run_times": {"this_property": ["Our DFT code, r²SCAN single point, 2 runs (12 atoms): 8 s (32 k-points) and 21 s (128 k-points) on 4 vCPUs (AMD EPYC).", "Our DFT code, r²SCAN single point with band energies (12 atoms, 32 k-points, bands at 72 k-points): 10 s on 16 vCPUs (AMD EPYC).", "Our DFT code, r²SCAN single point with band energies, 2 runs (12 atoms, 32 k-points): 11 s (bands at 15 k-points) and 15 s (bands at 21 k-points) on 4 vCPUs (AMD EPYC).", "Our DFT code, HSE06 single point with band energies (12 atoms, 45 k-points, bands at 4 k-points): 2.8 min on 16 vCPUs (AMD EPYC).", "Our DFT code, r²SCAN single point with band energies (12 atoms, 75 k-points, bands at 4 k-points): 11 s on 4 vCPUs (AMD EPYC).", "Our DFT code, r²SCAN DFPT Γ-point phonons, permittivity and Born charges with their ground state (12 atoms, 45 k-points, further k-points of its own for the field's response): 36 s on 16 vCPUs (AMD EPYC).", "pydefect, finite-size charge corrections, 12 runs: 2 to 3 s each on 4 vCPUs, summing to 27 s.", "Its runs, timed or not, include those on the perfect crystal, and any on an element, but not those behind its hull of competing phases."]}}